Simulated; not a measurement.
{"formula": "Cd2ZnTe3", "space_group": "Cc", "property": "point defect", "of": {"defect": "In on Cd's site", "site": ["Cd", "4a", 0.0022, 0.2542, 0.4994]}, "method": {"name": "HSE06 supercell at one k-point, with the atoms held where r²SCAN+rVV10 left them after a search in PBEsol, and corrected for its size", "program": "VASP 6.6.1, with our DFT code for the band gap and the permittivities, and pydefect 0.10.1 for the correction", "known_error": "Twenty donors' levels were 0.13 eV from measured ones on average, but the eight deeper than 0.1 eV were 0.3 off and the worst 1.2."}, "notes": ["Charges from +1 to −1 were calculated, in a supercell of 48 atoms whose images lie 11.9 Å apart. There, at one mean-value k-point, away from Γ, VASP relaxed 13 defect structures with PBEsol, and then, with r²SCAN+rVV10, the best at each charge that the defect held. A relaxation stops, often at its first step in the second functional, once it is predicted to gain under 4 meV more in the first or 8 meV in the second, and that gain is counted. One that runs out of steps may have up to 50 meV left. The size correction (after Kumagai and Oba) uses a static permittivity of 10.5 to 10.6 by axis. Of two sites it is on the one that is lowest at a charge of +1, by 0.01 eV in PBEsol. Its other charges were started only there, and on another site its levels may differ.", "Only the nearest neighbours are listed, so longer bonds may be left out.", "A shallow level's depth isn't the hybrid's own, since the model takes its mass and permittivity from the study in r²SCAN.", "The remaining notes are on the crystal's structure and ground state.", "The gap in r²SCAN+rVV10 is typically 20 to 30% too narrow, by our tests.", "With spin–orbit coupling a gap in r²SCAN+rVV10 is usually too narrow, so it needn't be nearer the real one than the gap without."], "values": {"host_band_gap_eV": 1.76, "stable_charges": [1, 0], "further_charges_may_be_stable": true, "transition_levels": [{"charges": "+1/0", "above_valence_band_eV": 1.75, "below_conduction_band_eV": 0.01, "kind": "shallow donor"}]}, "structure": {"cell": {"a": 7.791, "b": 13.542, "c": 7.771, "beta": 109.16}, "sites": [["Cd", "4a", 0, 0.0845, 0], ["Cd", "4a", 0.0022, 0.2542, 0.4994], ["Zn", "4a", 0.0006, 0.4203, 0.9987], ["Te", "4a", 0.1166, 0.4253, 0.3602], ["Te", "4a", 0.1208, 0.2601, 0.8823], ["Te", "4a", 0.1423, 0.0843, 0.3832]], "relaxed_in": "r²SCAN+rVV10", "starting_structure": "a calculated one from the Alexandria database"}, "ground_state": {"method": "r²SCAN+rVV10", "program": "our DFT code", "energy_above_hull_meV_per_atom": 4, "magnetic_order": "none"}, "notes_on_the_results": {"notes": ["VASP then ran HSE06 on four of the defect's structures and on the perfect cell, with the atoms held. Those are the states that were stable in r²SCAN or might become so, and the hybrid hasn't tested any other charge. The valence-band top is the perfect cell's highest level, moved by r²SCAN's step from its k-point to the true top, and the gap of 1.8 eV is HSE06's by our DFT code. These values leave out spin–orbit coupling, which narrows the ground state's gap by 0.26 eV.", "As the Fermi level rises through the gap, the defect's charge goes from +1 to 0. (+1/0) is shallow: no deeper state of its electron was found, and a hydrogen-like model with a calculated band mass of 0.11 free-electron masses binds it by roughly 0.014 eV. No negative state was found to be stable in the gap (but no starting structure put a second electron into the first one's distortion).", "Counting from the valence-band top, the study from r²SCAN+rVV10's energies, in the same gap, has (+1/0) at 1.74 eV. That study's energy at a charge of 0 isn't plain r²SCAN's, whose self-interaction tends to spread a carrier. The trapped electron's energy is taken from its orbital, as calculated in the same structure without that carrier. Not all of that study's levels are settled.", "At a charge of +1, it has 4 Te at 2.80 Å, where Cd had 4 Te at 2.82 Å."]}, "run_times": {"this_property": ["Our DFT code, r²SCAN single point, 2 runs (12 atoms): 16 s (3×3×3 k-mesh) and 49 s (108 k-points) on 4 vCPUs (AMD EPYC).", "Our DFT code, r²SCAN single point with band energies (12 atoms, 3×3×3 k-mesh, bands at 80 k-points): 20 s on 16 vCPUs (AMD EPYC).", "Our DFT code, r²SCAN single point with band energies, 2 runs (12 atoms): 19 s (3×3×3 k-mesh, bands at 5 k-points) and 30 s (60 k-points, bands at 4 k-points) on 4 vCPUs.", "Our DFT code, HSE06 single point (12 atoms, 36 k-points): 2.8 min on 16 vCPUs (AMD EPYC).", "Our DFT code, r²SCAN DFPT Γ-point phonons, permittivity and Born charges with their ground state (12 atoms, 4×4×4 k-mesh, 6×6×6 k-mesh for the density and further k-points of its own for the field's response): 3.5 min on 16 vCPUs (AMD EPYC).", "pydefect, finite-size charge corrections, 20 runs: 2 to 3 s each on 4 vCPUs (AMD EPYC), summing to 45 s.", "Its runs, timed or not, include those on the perfect crystal, and the semilocal search for the defect's structures."]}}